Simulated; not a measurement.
{"formula": "Mg3CdO4", "space_group": "Pmmm", "property": "relaxed structure and formation energy", "method": {"name": "r²SCAN", "program": "dft", "known_error": "On oxides and halides in our tests, it missed measured formation enthalpies by 0.07 eV per atom and volumes by 1% on average. Its competing phases and elements may have used any of our builds. Put on one zero, their energies agreed within 0.13 meV per atom in nine of ten, but about one magnetic run in fifty ended in another state."}, "notes": ["A learned potential took the relaxation's first steps, and DFT finished it. No distortion of lower symmetry was looked for, except any that an order of spins or orbitals brings, so the crystal may be unstable against one.", "The hull is built from a list of measured and predicted phases of these elements, in the same method. Most of those were relaxed by a learned potential and then loosely by DFT, which in a few left the potential's cell as it was.", "A label such as Mg1 counts that element's sites, in the structure's order.", "The formation energy is relative to hcp Mg, hcp Cd and O₂ molecules.", "The gap in r²SCAN is typically 20 to 30% too narrow, by our tests."], "structure": {"cell": {"a": 3.06, "b": 4.381, "c": 6.207}, "sites": [["Mg", "1a", 0, 0, 0], ["Mg", "2t", 0.5, 0.5, 0.2396], ["Cd", "1c", 0, 0, 0.5], ["O", "1e", 0, 0.5, 0], ["O", "1g", 0, 0.5, 0.5], ["O", "2s", 0.5, 0, 0.2234]], "relaxed_in": "r²SCAN", "before_relaxation": {"source": "a calculated one from the Open Quantum Materials Database", "space_group": "Pmmm", "cell": {"a": 3.06, "b": 4.39, "c": 6.202}, "sites": [["Mg", "1a", 0, 0, 0], ["Mg", "2t", 0.5, 0.5, 0.2393], ["Cd", "1c", 0, 0, 0.5], ["O", "1e", 0, 0.5, 0], ["O", "1g", 0, 0.5, 0.5], ["O", "2s", 0.5, 0, 0.2215]]}}, "values": {"formation_energy_eV_per_atom": -2.46, "energy_above_hull_meV_per_atom": 83, "cohesive_energy_eV_per_atom": 4.66, "band_gap_eV": 2.57, "gap_is_direct": false, "least_direct_gap_eV": 3.46, "density_g_per_cm3": 4.98, "volume_Å3_per_atom": 10.4, "magnetic_order": "none", "dimensions_of_bonding": 3, "is_polar": false, "nearest_neighbours_Å": {"Mg–O": 2.06, "Cd–O": 2.19}, "neighbours": {"Mg1": "6 O (4 at 2.06 and 2 at 2.19 Å) [MgO₆ octahedron, angles 84 to 96°]", "Mg2": "6 O (2 at 2.13, 2 at 2.19 and 2 at 2.23 Å) [MgO₆ octahedron]", "Cd": "6 O (2 at 2.19 and 4 at 2.30 Å) and 2 Cd at 3.06 Å [CdO₆ octahedron, angles 83 to 97°]", "O1": "6 Mg (4 at 2.13 and 2 at 2.19 Å)", "O2": "2 Cd at 2.19 Å and 4 Mg at 2.23 Å", "O3": "4 Mg (2 at 2.06 and 2 at 2.19 Å) and 2 Cd at 2.30 Å"}, "shortest_distances_of_other_pairs_Å": {"Mg–Mg": 2.97, "Mg–Cd": 3.1}, "lowest_mixture_of_other_formulas": [{"formula": "MgO", "space_group": "Fm-3m", "share_of_atoms": 0.75, "formation_energy_eV_per_atom": -2.973, "structure_is_from": "the Materials Project"}, {"formula": "CdO", "space_group": "Fm-3m", "share_of_atoms": 0.25, "formation_energy_eV_per_atom": -1.257, "structure_is_from": "the Materials Project"}], "energy_above_that_mixture_meV_per_atom": 83}, "notes_on_the_results": {"notes": ["Through its 6 O, Mg1 shares edges with 10 Mg and 2 Cd, and corners with 2 Mg (Mg–O–Mg 180°) and 4 Cd. Through its 6 O, Mg2 shares edges with 8 Mg and 4 Cd, and corners with 6 Mg (Mg–O–Mg 175 to 180°). Through its 6 O, Cd shares edges with 10 Mg and 2 Cd, and corners with 4 Mg and 2 Cd (Cd–O–Cd 180°).", "Another structure of this formula, one built by analogy with a form of Ca₃CdO₄, in space group Cmmm, lies 6 meV per atom below the crystal. That structure has a formation energy of −2.467 eV per atom and 10.3 Å³ per atom, and is listed with 8 atoms in its primitive cell. On its own mesh of k-points, that structure's gap is 3.1 eV in r²SCAN.", "No moments survive from a start with parallel spins.", "The band gap is indirect, from a point near k = (0.11, 0.5, 0.5) to Γ. The least direct gap lies at Γ. Here k is in the reciprocal axes of the conventional cell."]}, "run_times": {"relaxation_and_ground_state": ["The learned potential PET-MAD, first guess at the structure, which DFT may not use (8 atoms): 14 s on 4 vCPUs (AMD EPYC).", "r²SCAN single point, 2 runs (8 atoms): 7 s (108 k-points, spin-polarised) and 12 s (432 k-points) on 4 vCPUs (Intel Xeon).", "r²SCAN relaxation (8 atoms, 108 k-points, 5 steps): 9 s on 4 vCPUs (AMD EPYC).", "r²SCAN single point with band energies, 2 runs (8 atoms, 108 k-points): 8 s (bands at 20 k-points) and 11 s (bands at 138 k-points) on 4 vCPUs (AMD EPYC).", "Together these used 4.1 vCPU-minutes."]}}